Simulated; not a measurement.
{"formula": "Hf6VSb2", "space_group": "P-62m", "property": "magnetic moments under pressure", "method": {"name": "r²SCAN, from cells of slightly less and more volume with the shape and atoms relaxed, at 0 K", "program": "dft", "known_error": "In our tests of r²SCAN on three strongly magnetic metals, the net moment's fall with pressure was within 12% of the measured one in two of them, but three times too small in YFe₂, and in 29 crystals whose d ln m/d ln V was 1 or more, another meta-GGA found no magnetic order in half, and typically differed by a factor of two in the rest."}, "notes": ["The values leave out spin–orbit coupling.", "The remaining notes are on the crystal's structure and ground state.", "r²SCAN can give a metal moments that are too large, or that the real one lacks, and can choose the wrong order."], "values": {"log_moment_slope_with_log_volume": 7.9, "hydrostatic_bulk_modulus_GPa": 115}, "structure": {"cell": {"a": 7.671, "c": 3.732}, "sites": [["Hf", "3f", 0.3936, 0, 0], ["Hf", "3g", 0.7576, 0, 0.5], ["V", "1a", 0, 0, 0], ["Sb", "2d", "1/3", "2/3", 0.5]], "relaxed_in": "r²SCAN", "starting_structure": "a calculated one from the Open Quantum Materials Database"}, "ground_state": {"method": "r²SCAN", "program": "dft", "energy_above_hull_meV_per_atom": 17, "magnetic_order": "ferromagnetic"}, "notes_on_the_results": {"notes": ["With 2% less and more volume (steps of 0.02 in ln V), and the shape and atoms relaxed, in the same magnetic order, the pressure changes by +2.39 and −2.22 GPa, which is a bulk modulus of 115 GPa. Each 1% of volume changes a by 0.27% and c by 0.46%.", "The integral of the spin density's size, which is 0.15 μB per atom, changes by −18.27% when squeezed and by +13.32% when stretched, so d ln m/d ln V is 7.90. The net moment changes by −0.156 and +0.090 μB per formula unit."]}, "run_times": {"this_property": ["r²SCAN relaxation in a fixed cell, 6 runs (9 atoms, 637 k-points, spin-polarised): from 32 s to 1.9 min (both of those: 2 steps) on 16 vCPUs, summing to 6.0 min."]}}